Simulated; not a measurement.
{"material": "amorphous SiO₂/largely crystalline HfO₂ with an oxide layer of Dy, at 3.6×10¹⁴ cations/cm²", "family": "thinner and thicker dipole layers between amorphous silica and largely crystalline hafnia", "design": {"dopant": "Dy", "codopant": null, "share": 50, "cations": 4}, "added_cations_1e14_per_cm2": {"Dy": 3.63}, "method": "Learned potentials made this structure. NEP89 quenched the two films, and PET-MAD relaxed them, and then, with every mass set to 25 u, melted the middle of the stack at 5000 K, held it at 3200 K for 4.5 ps, cooled it to 1400 K in 9 ps and then to 100 K, and relaxed it. r²SCAN in our DFT code at 500 eV (PAW, Γ point, dipole correction) then relaxed it for up to 12 steps, towards 0.12 eV/Å. Atoms tagged 0 stayed where the potentials put them, and those tagged 2 moved as one body. The undoped stacks' and crystalline oxides' values were calculated beforehand in our DFT code, with the same PAW files. A threshold shift is the vacuum step of a blank, which is the same stack with a layer of HfO₂, less this stack's. The learned potential is poor for open 4f shells, so it melted Y in place of Dy, and only the DFT relaxation tells the two apart. There Dy is trivalent, with its 4f electrons held in the core, so their levels are left out of the gap. The blank's layer has as many cations as this one. What HSE06 adds to the blank is taken from a blank with eight. No cell was tested for whether bonds still join the silica to the hafnia.", "check_against_measurements": "At this dose the method failed its check. With La, Al and Y, mean shifts from the blank were 0.165 V off, where predicting no shift gives 0.166, though the three came out in the measured order. From the stack with no layer, which wasn't the check's zero, they were 0.05 V off. The measured values were interpolated or scaled from other doses, and the other elements and quantities are unchecked at this one. Measured with Dy alone, in other stacks: about −0.25 V from a 1 nm cap, of which an unknown share reached the interface (Van Elshocht et al., Journal of Vacuum Science and Technology B 27, 209, 2009).", "limits": "There is no silicon channel, gate metal or fixed charge, and the layer was put at the interface by hand. The potentials have no explicit long-range electrostatics. PET-MAD's energies favour large dipoles more than r²SCAN's do, so it probably exaggerates differences between layers. The slab's free faces can set its gap. The melt's height is fixed by an assumed volume for each oxide, which the added thickness mostly repeats.", "note": "This is one small glass. Its step scatters from glass to glass by 0.6 to 1.2 V, depending on the layer, so only the mean of many is a prediction. A state's shares are as our DFT code divides it among the atoms, and another division would give other shares.", "caution": "Some of these results are doubtful; see the notes after them.", "zero_of_the_shifts": "The blank only adds HfO₂ to HfO₂, which should shift nothing, yet its vacuum step lies 0.21 ± 0.05 V from that of the stack with no layer, for an unknown cause. So the zero of these shifts is unsure by about that much, and those from the blank were mostly more negative than the measured ones. This layer's mean shift is negative from the blank and positive from the stack with no layer, so the calculation doesn't show which way it moves a threshold.", "threshold_shift_of_all_cells_V": {"mean": -0.096, "standard_error": 0.072, "cells": 127, "mean_from_the_stack_with_no_layer": 0.116}, "r2SCAN": {"vacuum_step_hafnia_less_silica_eV": -0.27, "slab_gap_eV": 4.232, "highest_filled_state_shares": {"O": 0.96, "Si": 0.0, "Hf": 0.04, "Dy": 0.0}, "lowest_empty_state_shares": {"O": 0.67, "Si": 0.14, "Hf": 0.15, "Dy": 0.04}, "threshold_shift_V": -1.573, "largest_force_left_eV_per_angstrom": 0.088, "dopants": {"Dy": {"effective_coordination_number": 5.49, "oxygen_bond_angstrom": 2.275, "share_of_its_oxygens_on_Si": 0.38, "share_of_its_oxygens_on_Hf": 0.69}}, "Si_O_Si_bridges": 43, "oxygens_on_one_Si": 10, "O_O_bonds": 0}, "structure_from_the_learned_potentials": {"cell_angstrom": [10.5, 10.5, 28.0], "elements": "O Si O Si O O O Si Si Si Si O O O O O O O Si O O O O O O O O Si Si O O O Si Si Si Si O O O O O Si O Si Si O O Si O O O Si Si Si O O Si O O O O O O O O O O Si Si O O Si O O O Hf Hf O O O O Hf Hf O O Hf O O O Hf Hf O Hf O O O O O O Hf Hf Hf O Hf Hf O O O O O O O O O Hf Hf Hf O O O O Hf Hf O O O Hf O O Hf O Hf Hf O Hf O O O O Hf O O O O O O O Dy O O O Dy Dy Dy", "tags": "0001110010001000011100110010001011000011000011100001111111001111101111101221112211222212211111211122221112111111111222212222221111212121221222221111111111", "positions_angstrom": [[5.39, 8.342, 5.964], [2.246, 3.444, 6.048], [2.34, 6.485, 8.032], [2.498, 9.067, 11.495], [9.077, 5.134, 10.862], [5.919, 9.195, 13.293], [1.194, 2.421, 5.331], [0.856, 8.887, 6.547], [7.831, 4.293, 10.212], [4.861, 2.137, 6.663], [2.404, 6.354, 6.403], [0.125, 1.775, 7.656], [9.764, 9.442, 10.403], [1.341, 10.381, 6.109], [5.27, 7.155, 8.28], [6.27, 3.005, 6.675], [5.158, 4.375, 8.523], [5.738, 6.711, 12.582], [2.54, 1.731, 10.918], [5.812, 2.233, 10.296], [3.773, 2.955, 5.756], [7.704, 4.504, 8.559], [9.549, 9.834, 13.126], [3.909, 4.826, 12.089], [3.962, 6.274, 6.035], [1.108, 8.76, 8.144], [2.543, 8.174, 10.146], [6.443, 4.4, 7.528], [5.823, 9.786, 6.578], [7.312, 9.922, 5.989], [7.496, 0.201, 10.51], [1.628, 7.661, 5.808], [5.508, 5.116, 12.284], [2.936, 6.841, 16.749], [0.986, 2.712, 8.636], [5.941, 8.342, 9.136], [6.418, 5.698, 6.536], [5.719, 9.681, 8.207], [2.853, 0.172, 11.253], [9.066, 7.516, 12.059], [4.353, 1.982, 8.214], [0.433, 1.247, 6.152], [5.031, 0.62, 6.105], [8.786, 10.09, 6.542], [9.921, 8.84, 11.906], [5.334, 8.475, 10.622], [3.64, 8.485, 12.525], [1.553, 7.498, 9.046], [9.752, 8.802, 6.279], [9.444, 0.815, 5.69], [1.853, 4.984, 5.713], [2.438, 4.212, 12.446], [0.128, 5.117, 10.363], [5.244, 8.226, 12.211], [1.065, 8.749, 12.178], [2.344, 2.524, 12.36], [7.076, 1.639, 11.138], [3.443, 2.955, 10.298], [0.121, 3.906, 9.283], [8.699, 10.322, 8.157], [7.556, 8.296, 9.362], [2.145, 4.349, 14.031], [3.04, 7.768, 15.438], [0.426, 6.59, 9.759], [1.33, 1.717, 9.874], [2.088, 3.343, 7.647], [1.245, 4.827, 11.529], [8.386, 9.697, 9.596], [4.756, 2.996, 9.363], [8.176, 2.775, 10.686], [6.806, 1.49, 12.711], [5.295, 6.881, 6.678], [6.194, 0.948, 18.969], [7.744, 0.774, 22.665], [7.416, 9.524, 20.852], [0.66, 5.167, 15.153], [5.703, 9.671, 18.294], [3.773, 5.489, 16.978], [10.184, 0.779, 22.614], [4.887, 9.53, 20.656], [4.36, 1.358, 14.377], [5.94, 2.563, 14.575], [1.053, 4.274, 21.141], [2.493, 4.273, 22.667], [4.934, 7.778, 22.614], [8.889, 6.024, 22.241], [5.93, 4.298, 18.974], [7.744, 4.274, 22.669], [2.166, 2.524, 20.853], [9.554, 2.462, 15.579], [0.149, 6.112, 18.525], [0.286, 1.988, 14.186], [5.07, 2.587, 18.367], [7.695, 1.805, 15.114], [2.494, 0.773, 22.667], [1.097, 0.619, 18.959], [8.051, 9.418, 17.982], [0.942, 9.332, 17.038], [7.416, 2.525, 20.854], [3.638, 6.023, 22.242], [3.639, 9.522, 22.24], [6.303, 4.275, 21.142], [5.525, 2.836, 16.457], [7.596, 7.697, 16.89], [9.772, 10.374, 17.731], [2.166, 9.524, 20.852], [0.898, 4.351, 19.053], [3.874, 10.365, 17.877], [9.704, 1.828, 17.557], [6.314, 6.253, 16.808], [6.164, 7.774, 18.933], [0.35, 3.828, 16.598], [3.194, 2.889, 18.403], [9.077, 6.537, 17.509], [1.283, 2.584, 18.079], [1.052, 0.774, 21.141], [8.89, 2.524, 22.242], [10.184, 4.279, 22.611], [10.138, 2.531, 20.657], [3.483, 7.696, 18.068], [7.744, 7.774, 22.666], [1.053, 7.774, 21.139], [8.889, 9.524, 22.241], [2.493, 7.772, 22.665], [10.137, 9.533, 20.655], [10.137, 6.033, 20.655], [2.256, 9.422, 18.519], [1.354, 6.34, 16.803], [1.016, 7.799, 19.096], [5.137, 6.038, 18.35], [2.166, 6.023, 20.852], [2.228, 1.69, 14.519], [6.303, 7.774, 21.141], [1.94, 1.734, 16.39], [6.302, 0.773, 21.14], [0.031, 6.858, 14.367], [7.416, 6.023, 20.855], [10.184, 7.779, 22.612], [9.488, 10.418, 15.749], [3.638, 2.523, 22.243], [4.888, 2.53, 20.658], [4.934, 4.278, 22.614], [4.934, 0.776, 22.613], [4.887, 6.033, 20.657], [6.465, 4.833, 10.977], [5.964, 9.319, 16.327], [6.087, 4.333, 13.562], [8.485, 6.308, 13.674], [9.35, 4.414, 14.622], [8.072, 7.972, 14.987], [2.213, 10.254, 14.331], [4.245, 9.526, 14.862], [0.531, 8.992, 14.838], [7.772, 10.175, 14.256]]}, "structure_after_r2SCAN": {"cell_angstrom": [10.5, 10.5, 28.0], "elements": "O Si O Si O O O Si Si Si Si O O O O O O O Si O O O O O O O O Si Si O O O Si Si Si Si O O O O O Si O Si Si O O Si O O O Si Si Si O O Si O O O O O O O O O O Si Si O O Si O O O Hf Hf O O O O Hf Hf O O Hf O O O Hf Hf O Hf O O O O O O Hf Hf Hf O Hf Hf O O O O O O O O O Hf Hf Hf O O O O Hf Hf O O O Hf O O Hf O Hf Hf O Hf O O O O Hf O O O O O O O Dy O O O Dy Dy Dy", "tags": "0001110010001000011100110010001011000011000011100001111111001111101111101221112211222212211111211122221112111111111222212222221111212121221222221111111111", "positions_angstrom": [[5.39, 8.342, 5.964], [2.246, 3.444, 6.048], [2.34, 6.485, 8.032], [2.493, 9.141, 11.466], [9.083, 5.167, 10.846], [5.865, 9.36, 13.277], [1.194, 2.421, 5.331], [0.856, 8.887, 6.547], [7.824, 4.347, 10.213], [4.861, 2.137, 6.663], [2.404, 6.354, 6.403], [0.125, 1.775, 7.656], [9.756, 9.562, 10.386], [1.341, 10.381, 6.109], [5.27, 7.155, 8.28], [6.27, 3.005, 6.675], [5.158, 4.375, 8.523], [5.742, 6.851, 12.549], [2.54, 1.79, 10.898], [5.731, 2.28, 10.355], [3.773, 2.955, 5.756], [7.704, 4.504, 8.559], [9.522, 9.955, 13.094], [3.943, 4.923, 12.025], [3.962, 6.274, 6.035], [1.108, 8.76, 8.144], [2.519, 8.189, 10.149], [6.443, 4.4, 7.528], [5.823, 9.786, 6.578], [7.312, 9.922, 5.989], [7.444, 0.256, 10.479], [1.628, 7.661, 5.808], [5.53, 5.265, 12.23], [2.821, 7.149, 16.676], [0.986, 2.712, 8.636], [5.941, 8.342, 9.136], [6.418, 5.698, 6.536], [5.719, 9.681, 8.207], [2.897, 0.234, 11.199], [9.077, 7.621, 11.966], [4.353, 1.982, 8.214], [0.433, 1.247, 6.152], [5.031, 0.62, 6.105], [8.786, 10.09, 6.542], [9.914, 8.964, 11.889], [5.312, 8.546, 10.604], [3.606, 8.556, 12.501], [1.553, 7.498, 9.046], [9.752, 8.802, 6.279], [9.444, 0.815, 5.69], [1.853, 4.984, 5.713], [2.472, 4.315, 12.387], [0.123, 5.141, 10.334], [5.213, 8.364, 12.213], [1.058, 8.896, 12.161], [2.404, 2.625, 12.321], [7.035, 1.685, 11.136], [3.37, 3.041, 10.214], [0.121, 3.906, 9.283], [8.699, 10.322, 8.157], [7.554, 8.32, 9.371], [2.162, 4.495, 13.964], [2.992, 8.063, 15.37], [0.394, 6.603, 9.703], [1.311, 1.724, 9.88], [2.088, 3.343, 7.647], [1.275, 4.903, 11.47], [8.361, 9.739, 9.605], [4.726, 3.017, 9.358], [8.12, 2.826, 10.685], [6.784, 1.557, 12.708], [5.295, 6.881, 6.678], [6.084, 1.502, 18.834], [7.65, 1.334, 22.54], [7.322, 10.084, 20.727], [0.659, 5.409, 15.034], [5.89, 10.217, 18.056], [3.694, 5.821, 16.924], [10.09, 1.339, 22.489], [4.793, 10.09, 20.53], [4.34, 1.634, 14.443], [5.965, 2.799, 14.555], [0.959, 4.834, 21.016], [2.399, 4.832, 22.542], [4.84, 8.338, 22.489], [8.795, 6.584, 22.116], [5.854, 4.871, 18.868], [7.65, 4.834, 22.544], [2.072, 3.084, 20.728], [9.624, 2.659, 15.48], [0.092, 6.617, 18.446], [0.275, 2.209, 13.994], [5.027, 3.157, 18.266], [7.729, 2.078, 15.063], [2.4, 1.333, 22.542], [1.12, 1.049, 18.851], [8.07, 9.808, 17.915], [1.046, 9.75, 16.905], [7.322, 3.085, 20.728], [3.544, 6.583, 22.117], [3.545, 10.082, 22.115], [6.209, 4.835, 21.017], [5.575, 3.278, 16.378], [7.583, 8.083, 16.769], [9.834, 10.71, 17.677], [2.072, 10.084, 20.727], [0.884, 4.864, 18.926], [3.977, 10.46, 17.398], [9.635, 2.135, 17.52], [6.153, 6.806, 16.672], [6.046, 8.34, 18.797], [0.251, 4.169, 16.522], [3.124, 3.153, 18.184], [8.987, 6.894, 17.45], [1.168, 3.022, 18.03], [0.958, 1.334, 21.016], [8.796, 3.084, 22.117], [10.09, 4.839, 22.486], [10.044, 3.091, 20.532], [3.288, 7.974, 18.038], [7.65, 8.334, 22.541], [0.959, 8.334, 21.014], [8.795, 10.084, 22.116], [2.399, 8.332, 22.54], [10.043, 10.093, 20.53], [10.043, 6.593, 20.53], [2.32, 9.862, 18.372], [1.24, 6.691, 16.685], [0.876, 8.374, 18.962], [5.022, 6.589, 18.259], [2.072, 6.582, 20.727], [2.188, 1.931, 14.477], [6.209, 8.334, 21.016], [1.641, 2.057, 16.295], [6.208, 1.333, 21.015], [0.021, 7.081, 14.259], [7.322, 6.583, 20.73], [10.09, 8.339, 22.486], [9.518, 10.71, 15.689], [3.544, 3.083, 22.118], [4.794, 3.09, 20.533], [4.84, 4.838, 22.488], [4.84, 1.335, 22.488], [4.793, 6.592, 20.532], [6.464, 4.953, 10.92], [6.232, 9.856, 16.085], [6.154, 4.51, 13.498], [8.463, 6.498, 13.618], [9.396, 4.633, 14.466], [8.12, 8.207, 14.898], [2.216, 10.508, 14.255], [4.238, 9.832, 14.928], [0.54, 9.233, 14.769], [7.727, 10.418, 14.229]]}, "notes_on_the_results": {"known_limit": "Where our DFT code holds a lanthanide's 4f shell in the core, it uses pslibrary's PAW files with an added f projector. That projector was set by agreement with VASP, so a repeat in VASP isn't wholly independent. "}, "run_times": ["melt and quench of 2 cells with the learned potential PET-MAD, 64 runs (154 atoms): 2,453 to 8,651 s each on 4 vCPUs (AMD EPYC, Intel Xeon).", "r²SCAN relaxation in our DFT code, 128 runs (154 atoms): 119 to 1,497 s each on 16 vCPUs (AMD EPYC, Intel Xeon).", "HSE06 single point in our DFT code, 4 runs (154 atoms): 420 to 805 s each on 16 vCPUs (AMD EPYC, Intel Xeon)."]}